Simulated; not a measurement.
{"formula": "CaAg3Fe4O12", "space_group": "Im-3", "property": "magnetocrystalline anisotropy and orbital moments", "method": {"name": "r²SCAN with spin–orbit coupling, by second variation with a local stand-in for r²SCAN's exchange–correlation kernel in the spins' response", "program": "dft", "known_error": "On 20 ferromagnetic metals in our tests, given their measured structures and orders, it had the measured easy direction for 15 and the anisotropy constant within a factor of two for 10, but another order can reverse its sign."}, "notes": ["These values belong to the calculated collinear order, which may well not be the real one, and another order would have others.", "The finest k-mesh has 1,536 points, with 123 empty bands and a smearing of 0.1 eV.", "The remaining notes are on the crystal's structure and ground state.", "r²SCAN+U can choose the wrong magnetic order, or give one to a crystal that really has none."], "caution": "The crystal's structure or ground state is in some doubt; see the notes after the results.", "values": {"anisotropy_constant_MJ_per_m3": null}, "structure": {"cell": {"a": 7.531}, "sites": [["Ag", "6b", 0, 0.5, 0.5], ["Ca", "2a", 0, 0, 0], ["Fe", "8c", 0.25, 0.25, 0.25], ["O", "24g", 0, 0.1781, 0.3]], "relaxed_in": "r²SCAN+U (U = 2.5 eV on Fe)", "starting_structure": "a calculated one from the Open Quantum Materials Database"}, "ground_state": {"method": "r²SCAN+U", "program": "dft", "energy_above_hull_meV_per_atom": 28, "magnetic_order": "antiferromagnetic"}, "notes_on_the_results": {"notes": ["None of the figures below is given as a value, since it is an oxide or a halide that comes out as a metal, which is often false and then spoils the anisotropy.", "Spin–orbit coupling is added to the collinear state by second variation. In r²SCAN the spin moments within atomic spheres are Fe ±3.64; O ±0.11 and 0.00 μB. This calculation leaves out the U, so its moments and gap differ from the ground state's.", "The easiest direction comes out as b. Spins along a cost 0.0066 meV per magnetic atom more, and along c, the hardest, 0.0640. The barrier between the first two is K = 0.0197 MJ/m³, to within about 0.0042 from the k-points and their smearing. The order has less symmetry than the crystal, and these directions are for one of its domains.", "Orbital moments within atomic spheres, in second variation, with the spins along b and then along a, and positive where parallel to the atom's spin: Fe 0.011 and 0.017; O 0.002 and 0.001 μB.", "In the calculated order, spins are opposed in 2/3 of the Fe–Fe pairs at 3.77 Å and in 2/3 at 5.33 Å. The real crystal's pattern can be another.", "The remaining notes are on the crystal's structure and ground state.", "In its magnetic order, a distortion strains the crystal by up to 0.6%, which is averaged out in the structure that is given.", "The ground state's Fermi level lies about 0.4 eV below a gap of about 0.5 eV, with 1 hole between them for every 20 atoms.", "The crystal comes out as a metal with its U, which suits insulators: a U favours moments, and an order of charges or orbitals that would open a gap can be missed."]}, "run_times": {"this_property": ["r²SCAN single point with force-theorem magnetic anisotropy, 2 runs (20 atoms, 192 k-points, spin-polarised): 1.9 min and 7.0 min (1,536-point k-mesh for the non-self-consistent bands) on 16 vCPUs (Intel Xeon).", "pymatgen, Ewald sums of magnetic dipoles: 1 s on 4 vCPUs (AMD EPYC).", "Together these used 2.4 vCPU-hours."]}}